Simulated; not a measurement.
{"formula": "Ge8Se7S", "space_group": "P-1", "property": "band gap", "method": {"name": "HSE06, without phonons or spin–orbit coupling, but for the values that name the coupling", "program": "dft", "known_error": "In our tests on 150 semiconductors to which it gave 1 to 4 eV, HSE06 missed the measured gap by 0.3 eV on average, and was up to about 1 eV too narrow in ionic ones."}, "notes": ["Whether the gap is direct is left open, since the calculated cell is nearly 4 copies of a smaller one, whose bands it folds together."], "values": {"band_gap_eV": 1.41, "gap_type": null, "least_direct_gap_eV": null, "band_gap_with_spin_orbit_eV": 1.4}, "structure": {"cell": {"a": 8.805, "b": 8.805, "c": 11.539, "alpha": 73.81, "beta": 73.65, "gamma": 62.17}, "sites": [["Ge", "2i", 0.088, 0.2162, 0.1227], ["Ge", "2i", 0.0898, 0.4721, 0.6256], ["Ge", "2i", 0.1533, 0.0244, 0.8768], ["Ge", "2i", 0.1587, 0.7781, 0.3762], ["Ge", "2i", 0.3332, 0.7267, 0.6297], ["Ge", "2i", 0.3495, 0.4641, 0.1214], ["Ge", "2i", 0.4004, 0.2845, 0.8785], ["Ge", "2i", 0.409, 0.0274, 0.3754], ["Se", "2i", 0.0305, 0.5211, 0.1459], ["Se", "2i", 0.1023, 0.0964, 0.3512], ["Se", "2i", 0.1471, 0.1537, 0.6481], ["Se", "2i", 0.2808, 0.7701, 0.1469], ["Se", "2i", 0.358, 0.3437, 0.3496], ["Se", "2i", 0.3936, 0.4076, 0.6505], ["Se", "2i", 0.4698, 0.9778, 0.8529], ["S", "2i", 0.2156, 0.7361, 0.8467]], "relaxed_in": "r²SCAN+rVV10", "starting_structure": "an ordered model of a disordered alloy, made by putting other elements into a structure from the Materials Project or the Crystallography Open Database and relaxing it with the learned potential PET-OMat"}, "ground_state": {"method": "r²SCAN+rVV10", "program": "dft", "energy_above_hull_meV_per_atom": 30, "band_gap_eV": 1.07, "magnetic_order": "none"}, "notes_on_the_results": {"notes": ["The gap with spin–orbit coupling is HSE06's, less the 0.01 eV that the coupling takes from the gap in r²SCAN on this structure."]}, "run_times": {"this_property": ["HSE06 single point with band energies (32 atoms, 12 k-points, bands at 9 k-points): 83 s on 32 vCPUs (AMD EPYC).", "r²SCAN single point, 2 runs (32 atoms): 56 s (18 k-points) and 95 s (60 k-points) on 4 vCPUs (Intel Xeon).", "r²SCAN single point with band energies (32 atoms, 18 k-points, bands at 68 k-points): 4 s on one H100 GPU.", "r²SCAN single point with band energies (32 atoms, 18 k-points, bands at 52 k-points): 77 s on 4 vCPUs (Intel Xeon 6975P-C).", "r²SCAN+SOC single point with band energies (32 atoms, 18 k-points, with a search for the band edges over many further k-points): 70 s on 16 vCPUs (AMD EPYC).", "Together these used 78 vCPU-minutes and 4 s of an H100.", "Of these, the runs added for a study of the band edges with spin–orbit coupling (methods run: r²SCAN, r²SCAN+SOC) used 34 vCPU-minutes and 4 s of an H100.", "A calculation may also rest on runs that weren't added for it."]}}